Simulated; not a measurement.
{"series": "WOI2*, on the clean faces of conductors", "what_changes": "the face", "about": "These values are gathered from the members' own records, and the series may have further members that aren't given here. A pair of members is compared in the methods that have both. The methods disagree on it if two put it in opposite orders, each by more than any stated margin, and it's otherwise too close to tell if one is within that margin. Signs are counted likewise. A percentage is null where the mean size is within the margin. Agreement between methods doesn't show that they're right.", "quantities": [{"quantity": "the energy of WOI2(g) → WOI2*, in eV", "methods_and_checks": ["Plane-wave PAW DFT. rev-vdW-DF2 made the structures and vibrations, from starts that learned potentials proposed, and r²SCAN+rVV10, optB88-vdW and RPBE are single points on those structures. optB88-vdW is close kin to rev-vdW-DF2, so their agreement shows little, and RPBE has no dispersion, so it binds large fragments too weakly. A star marks what is adsorbed. Each fragment is alone in its cell on a clean face, where a film that grows is crowded and rough. Energies are electronic, with no zero-point energy unless they say so. Against 9 binding energies of H, O and small molecules on Ru, Rh and Ir, derived from measurements, the mean absolute error was 0.33 eV (29% of the mean size) in rev-vdW-DF2, 0.49 (43%) in r²SCAN+rVV10, 0.33 (29%) in optB88-vdW and 0.29 (25%) in RPBE. In rev-vdW-DF2, all of them were too strong. RPBE's error is mostly that of NH₃ and two alkanes, which it binds too weakly or not at all. In rev-vdW-DF2, 7 differences between them of over 0.2 eV (0.61 on average) were 25% off, and 100% had the right sign. So rev-vdW-DF2 missed our pass mark (0.2 eV and 25%, with differences under 50% off and 85% right in sign). Trends between faces are barely tested. No measured case had a halogen, a precursor or a large ligand, or was on Mo or a compound. In all 26 whole reactions that were checked against tabulated enthalpies (of metal halides, carbonyls and RuO₄), all four methods put the way from the gaseous precursor to the film too far uphill, by a mean 1.6 to 1.9 eV a molecule (47% to 57% of the mean size). Their spread doesn't show this error, and how it's shared among the steps is unknown."], "members": [{"member": "W(110)", "note": "In DFT 3 of its 6 starts didn't stay whole, and the lowest of those became WOI* + I*, so this minimum may be a high and short-lived one, whose energy is no guide to how strongly the face binds it.", "rev-vdW-DF2": -6.17, "r²SCAN+rVV10": -6.45, "optB88-vdW": -6.01, "RPBE": -4.33}, {"member": "tetragonal WSi₂(112)", "note": "It moves an atom of the slab by 0.93 Å, so it doesn't simply lie on the face as that was cut. In DFT 3 of its 6 starts didn't stay whole, and the lowest of those became WOI* + I*, so this minimum may be a high and short-lived one, whose energy is no guide to how strongly the face binds it.", "rev-vdW-DF2": -4.73, "r²SCAN+rVV10": -4.88, "optB88-vdW": -4.64, "RPBE": -3.03}], "agreement": {"margin": 0.05, "all methods but RPBE": {"on_each_member's_sign": {"agree": 2, "disagree": 0}, "on_each_pair's_order": {"agree": 1, "disagree": 0}}, "all methods": {"on_each_member's_sign": {"agree": 2, "disagree": 0}, "on_each_pair's_order": {"agree": 1, "disagree": 0}}, "r²SCAN+rVV10 against rev-vdW-DF2": {"on_each_member's_sign": {"agree": 2, "disagree": 0}, "on_each_pair's_order": {"agree": 1, "disagree": 0}, "mean_difference": -0.215, "mean_absolute_difference_as_percent_of_the_mean_size": 3.9, "mean_absolute_difference_in_changes_between_members_as_percent_of_their_mean_size": 9.0}, "optB88-vdW against rev-vdW-DF2": {"on_each_member's_sign": {"agree": 2, "disagree": 0}, "on_each_pair's_order": {"agree": 1, "disagree": 0}, "mean_difference": 0.125, "mean_absolute_difference_as_percent_of_the_mean_size": 2.3, "mean_absolute_difference_in_changes_between_members_as_percent_of_their_mean_size": 4.9}, "RPBE against rev-vdW-DF2": {"on_each_member's_sign": {"agree": 2, "disagree": 0}, "on_each_pair's_order": {"agree": 1, "disagree": 0}, "mean_difference": 1.77, "mean_absolute_difference_as_percent_of_the_mean_size": 32.5, "mean_absolute_difference_in_changes_between_members_as_percent_of_their_mean_size": 9.7}}}]}